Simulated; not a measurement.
{"formula": "SrCr3(BO3)4", "space_group": "R32", "property": "electric field gradients and quadrupole couplings", "method": {"name": "r²SCAN+U (U = 1 eV on Cr)", "program": "dft", "known_error": "In our tests on 74 crystals, none a known magnet or with a U, 83 quadrupole couplings lay typically 10% from the measured ones, but small ones can be far off, and in four salts with nearly degenerate d orbitals Fe's Mössbauer splittings were mostly 1.6 to 3 times too large."}, "notes": ["The gradients are for atoms at rest. Vzz is the tensor's principal value of largest size. A coupling is the size of eQVzz/h, for the isotope's tabulated quadrupole moment Q (Stone, IAEA, INDC(NDS)-0833, 2021). A site's number counts its element's sites in the structure's order.", "The gradients are those of the magnetic state, whose order, uneven filling of the orbitals or slight distortion can give a site a gradient or an asymmetry that the structure's symmetry forbids. Where it makes a site's atoms differ, the largest is given. An NQR line leaves out the hyperfine field of that order, which would split it.", "The remaining notes are on the crystal's structure and ground state.", "r²SCAN+U can choose the wrong magnetic order, or give one to a crystal that really has none."], "caution": "Some of these results are doubtful; see the notes after them.", "values": {"sites": {"Sr": {"Vzz_1e21_V_per_m2": -4.35, "asymmetry": 0.0, "isotope": "87Sr", "quadrupole_coupling_size_MHz": 32.1, "highest_NQR_line_MHz": 5.35}, "Cr": {"Vzz_1e21_V_per_m2": 3.84, "asymmetry": 0.33, "isotope": "53Cr", "quadrupole_coupling_size_MHz": 13.9, "highest_NQR_line_MHz": 7.08}, "B1": {"Vzz_1e21_V_per_m2": 2.8, "asymmetry": 0.0, "Vzz_axis": "along c", "isotope": "11B", "quadrupole_coupling_size_MHz": 2.75, "highest_NQR_line_MHz": 1.38}, "B2": {"Vzz_1e21_V_per_m2": 2.63, "asymmetry": 0.15, "Vzz_axis": "at 87° to its shortest bond (to O)", "isotope": "11B", "quadrupole_coupling_size_MHz": 2.58, "highest_NQR_line_MHz": 1.29}, "O1": {"Vzz_1e21_V_per_m2": -6.72, "asymmetry": 0.78, "isotope": "17O", "quadrupole_coupling_size_MHz": 4.16, "highest_NQR_line_MHz": 1.14}, "O2": {"Vzz_1e21_V_per_m2": -7.99, "asymmetry": 0.59, "isotope": "17O", "quadrupole_coupling_size_MHz": 4.95, "highest_NQR_line_MHz": 1.4}, "O3": {"Vzz_1e21_V_per_m2": 6.95, "asymmetry": 0.84, "isotope": "17O", "quadrupole_coupling_size_MHz": 4.3, "highest_NQR_line_MHz": 1.17}}}, "structure": {"cell": {"a": 9.523, "c": 7.535}, "sites": [["Sr", "3a", 0, 0, 0], ["Cr", "9d", 0.5546, 0, 0], ["B", "3b", 0, 0, 0.5], ["B", "9e", 0.4413, 0, 0.5], ["O", "9e", 0.5878, 0, 0.5], ["O", "9e", 0.8543, 0, 0.5], ["O", "18f", 0.0295, 0.2196, 0.1978]], "relaxed_in": "r²SCAN+U (U = 1 eV on Cr)", "starting_structure": "a calculated one from the Alexandria database"}, "ground_state": {"method": "r²SCAN+U", "program": "dft", "energy_above_hull_meV_per_atom": 56, "magnetic_order": "ferromagnetic"}, "notes_on_the_results": {"notes": ["By Löwdin's projections, B1's p orbital along the axis of Vzz holds 0.48 electrons, and the two across it 0.63 each on average; B2's p orbital along the axis of Vzz holds 0.52 electrons, and the two across it 0.64 each on average. These counts move charge from anions to cations, so they compare only between sites with like neighbours, and to about 0.03 electron. In our tests an imbalance of under 0.2 electron followed the gradient poorly.", "At Sr, Cr, O1, O2 and O3, a coarser mesh of k-points may change the gradient by up to a quarter, or by 0.04 × 10²¹ V/m² where it is small.", "Where the asymmetry is near 1, Vzz's sign and axis say little.", "The remaining notes are on the crystal's structure and ground state.", "The electrons with a U may settle in several states, and this is the lowest that a search found in this cell.", "The ground state's Fermi level lies about 0.3 eV below a gap of about 2.6 eV, with 1 hole between them for every 20 atoms. A functional without exact exchange, or a high symmetry, can spread out a carrier that the real crystal traps.", "The crystal comes out as a metal with its U, which suits insulators: a U favours moments, and an order of charges or orbitals that would open a gap can be missed."]}, "run_times": {"this_property": ["r²SCAN+U single point with electric field gradients, 2 runs (20 atoms, spin-polarised): 52 s (8×8×8 k-mesh) and 1.7 min (11×11×11 k-mesh) on 16 vCPUs (AMD EPYC).", "r²SCAN+U single point (20 atoms, 8×8×8 k-mesh, spin-polarised): 43 s on 16 vCPUs (AMD EPYC).", "Together these used 53 vCPU-minutes."]}}